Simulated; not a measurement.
{"formula": "Mn3CrS6", "space_group": "R-3", "property": "surface energy and work function", "of": {"face": "(0 0 0 1)", "terminations": ["3 S, with Mn at 1.18 Å beneath it as cut", "Cr, with 3 S at 1.49 Å beneath it as cut"]}, "method": {"name": "r²SCAN on a slab", "program": "dft", "known_error": "In our r²SCAN tests on four faces of Fe and Ni, work functions were 0.25 to 1.0 eV too low, and Fe's mean surface energy matched measurement; other magnets' are untested."}, "notes": ["The slab was started in the crystal's magnetic order, and no other was tried at the face.", "The surface stress is rough: in our test on one face of a metal, it went from 0.8 to 1.9 N/m with the mesh and the thickness.", "The moments are sizes, for each element's outermost atoms, however deep those lie. Each is within a sphere whose radius is about 0.4 of its atom's shortest bond, so a change in that bond at the face changes the value by that alone.", "The cut breaks 9.4 Cr–S (2.43 Å) and 3.1 Mn–Cr (3.03 Å) bonds per nm², for the two new faces together.", "The slab's two sides differ, so its energy and stress are their means, and any pair of numbers is in the order of the terminations.", "The slab is bare and stoichiometric. A learned potential (PET-OMat) chose its cut and starting positions, from which r²SCAN relaxed it, with its middle held. A reconstruction may have been missed, and no other thickness was tried.", "The remaining notes are on the crystal's structure and ground state.", "Without a U, r²SCAN can turn an insulating sulfide or selenide with moments into a metal, as r²SCAN did GaV₄S₈ in our tests, though most such metals had no gap in HSE06 either.", "r²SCAN can give a metal moments that are too large, or that the real one lacks, and can choose the wrong order."], "caution": "Some of these results are doubtful; see the notes after them.", "structure": {"cell": {"a": 6.081, "c": 17.095}, "sites": [["Mn", "3a", 0, 0, 0], ["Mn", "6c", 0, 0, 0.323], ["Cr", "3b", 0, 0, 0.5], ["S", "18f", 0.0031, 0.3176, 0.5873]], "relaxed_in": "r²SCAN", "starting_structure": "a calculated one from the Alexandria database", "slab": {"atoms": 20, "thickness_A": 11.4, "surface_cell": {"a": 6.08, "b": 6.08, "gamma": 120.0}}}, "values": {"mean_surface_energy_J_per_m2": 0.65, "work_function_eV": [5.85, 3.66], "mean_tensile_surface_stress_averaged_over_directions_N_per_m": 0.4, "outer_atoms_move_out_from_slab_middle_A": [{"S": -0.11}, {"Cr": -0.27}], "moment_within_spheres_of_topmost_atoms_μB": [{"Mn": 3.2, "Cr": 3.03}, {"Mn": 3.83, "Cr": 3.2}], "their_moment_within_spheres_in_the_crystal_μB": [{"Mn": 3.65, "Cr": 3.04}, {"Mn": 3.65, "Cr": 3.04}]}, "ground_state": {"method": "r²SCAN", "program": "dft", "energy_above_hull_meV_per_atom": 72, "magnetic_order": "ferromagnetic"}, "notes_on_the_results": {"notes": ["Another cut of this face gives 0.61 J/m².", "Another cut of this face, which the learned potential puts about as low or lower, wasn't calculated to the end or failed a check.", "The remaining notes are on the crystal's structure and ground state.", "The Mn ions lie on a symmetry axis and, by a rough count from the net moment, may have their d level partly filled, and no run started from a Jahn–Teller distortion that alternates from ion to ion. So r²SCAN could have missed a gap that needs such a distortion, or an order of the orbitals or charges."]}, "run_times": {"this_property": ["The learned potential PET-OMat, first guess at the structure, which DFT may not use (10 atoms): 11 s on 4 vCPUs (AMD EPYC).", "The learned potential PET-OMat, screening and relaxations of candidate slabs, 3 runs (at most 96 atoms): from 36 s (1 face) to 3.9 min (14 faces) on 16 vCPUs, summing to 6.0 min.", "r²SCAN relaxation in a fixed cell, 5 runs (spin-polarised, cell with vacuum): from 29 s (20 atoms, 36 k-points, 6 steps) to 3.0 min (60 atoms, 18 k-points, 6 steps) on 16 vCPUs (AMD EPYC), summing to 9.9 min.", "r²SCAN single point, 9 runs (spin-polarised): from 21 s (20 atoms, 81 k-points, cell with vacuum) to 3.5 min (60 atoms, 36 k-points, cell with vacuum) on 16 vCPUs (AMD EPYC), summing to 16 min.", "Together these used 8.4 vCPU-hours.", "These runs were for 5 cuts of its faces together."]}}